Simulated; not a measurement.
{"formula": "K3MoF7", "space_group": "Cm", "property": "refractive index and optical absorption", "method": {"name": "r²SCAN+U by independent particles, moved to HSE06's gap, without excitons, local fields, phonons or spin–orbit coupling", "program": "dft", "known_error": "We have no test on magnets, and in our tests on 54 other crystals with direct gaps over 1.2 eV, it missed the refractive index measured below the gap by 3% on average."}, "notes": ["In a magnet one shift for all transitions is crude, and those within an ion's own shell, which colour many such crystals, are missing.", "The onsets share the error of HSE06's gap. In our one test on a magnet of a 4d or 5d metal HSE06's gap was about 2 eV wider than the measured one, and in 44 magnetic insulators of 3d metals it missed by 0.7 eV on average.", "Coordinates of k are in the reciprocal axes of the conventional cell.", "The remaining notes are on the crystal's structure and ground state.", "The gap in r²SCAN+U may be too narrow, but a U on Mo or W can also open a gap in a crystal that is really a metal.", "r²SCAN+U can choose the wrong magnetic order, or give one to a crystal that really has none."], "caution": "The crystal's structure or ground state is in some doubt; see the notes after the results.", "structure": {"cell": {"a": 8.416, "b": 8.129, "c": 6.759, "beta": 124.55}, "sites": [["K", "2a", 0, 0, 0], ["K", "4b", 0.007, 0.2662, 0.517], ["Mo", "2a", 0.4595, 0, 0.9831], ["F", "2a", 0.1666, 0, 0.7637], ["F", "2a", 0.3655, 0, 0.2047], ["F", "2a", 0.6357, 0, 0.8695], ["F", "4b", 0.1379, 0.3333, 0.2296], ["F", "4b", 0.3784, 0.213, 0.7865]], "relaxed_in": "r²SCAN+U (U = 2.7 eV on Mo)", "starting_structure": "a calculated one from the Open Quantum Materials Database"}, "values": {"refractive_index_at_long_wavelengths": 1.48, "electronic_permittivity": 2.19, "refractive_index_at_589_nm": 1.49, "refractive_index_at_589_nm_by_polarisation": {"at 18° from c": 1.49, "along b": 1.49, "at 52° from a": 1.5}, "birefringence_at_long_wavelengths": 0.01, "birefringence_at_589_nm": 0.011, "abbe_number": 57, "onset_of_direct_absorption_at_1_per_μm_eV": 5.18, "onset_above_band_gap_eV": 1.3, "onset_of_direct_absorption_at_10_per_μm_eV": 7.23, "direct_absorption_at_589_nm_per_μm": 0, "efficiency_of_an_ideal_solar_cell_0.5_μm_thick_by_direct_absorption_percent": 0.0}, "ground_state": {"method": "r²SCAN+U", "program": "dft", "energy_above_hull_meV_per_atom": 0, "magnetic_order": "ferromagnetic", "kind_of_order_is_decided_in_this_method": false}, "notes_on_the_results": {"notes": ["Every transition is moved up by 0.34 eV, which makes the least direct gap 3.88 eV, as in HSE06. That is also its band gap.", "The transition across r²SCAN+U's least direct gap, at the zone-boundary point k = (1, 0, −0.5), is forbidden or nearly so: its Kane energy 2|p|²/m is under 0.01 eV. No transition at that point up to 3.0 eV higher has a mean Kane energy of 1 eV.", "Direct absorption that is under 1 per μm, but can still matter in a thick piece, begins at the least direct gap of 3.88 eV.", "The polarisations' onsets lie close together: their spread, from where one reaches 1 per μm to where all do, is 0.07 eV.", "Up to 11 eV, the mean ε₂, smoothed by 0.1 eV, has peaks of 2.6 at 8.2 eV, 3.4 at 9.4 eV and 2.6 at 10.1 eV.", "The remaining notes are on the crystal's structure and ground state.", "The magnetic order is undecided, since the lowest states are too close to rank with confidence."]}, "run_times": {"this_property": ["HSE06 single point with band energies, 2 runs (11 atoms, 32 k-points, bands at 4 k-points, spin-polarised): 25 to 27 s each on 16 vCPUs (AMD EPYC).", "PBEsol+U single point, 2 runs (11 atoms, 18 k-points, spin-polarised): 7 s each on 4 vCPUs (AMD EPYC).", "PBEsol+U search for the lowest filling of the orbitals (11 atoms, 18 k-points, spin-polarised, light settings): 19 s on 4 vCPUs (AMD EPYC).", "r²SCAN+U single point with independent-particle optics (11 atoms, 240 k-points, 120-point k-mesh for the optics, 90 bands, k·p interpolation between the k-points, spin-polarised): 35 s on 16 vCPUs (AMD EPYC).", "r²SCAN+U single point with independent-particle optics (11 atoms, 240 k-points, 1 k-point for the optics, 27 empty bands, spin-polarised): 45 s on 16 vCPUs (AMD EPYC).", "Together these used 37 vCPU-minutes."]}}